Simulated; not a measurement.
{"formula": "RhZn2In", "space_group": "I4/mmm", "property": "relaxed structure and formation energy", "method": {"name": "r²SCAN", "program": "dft", "known_error": "On alloys and other crystals with few anions or none in our tests, it missed measured formation enthalpies by 0.05 eV per atom and volumes by 1.5% on average. Its competing phases and elements may have used any of our builds. Put on one zero, their energies agreed within 0.13 meV per atom in nine of ten, but about one magnetic run in fifty ended in another state."}, "notes": ["A learned potential took the relaxation's first steps, and DFT finished it. No distortion of lower symmetry was looked for, except any that an order of spins or orbitals brings, so the crystal may be unstable against one.", "The hull is built from a list of measured and predicted phases of these elements, in the same method. Most of those were relaxed by a learned potential and then loosely by DFT, which in a few left the potential's cell as it was.", "In our tests the cohesive energies of 22 transition metals missed by 0.4 eV per atom on average, and a compound carries its elements' errors in proportion.", "The states at the Fermi level are averaged over about 0.1 eV.", "The formation energy is relative to fcc Rh, hcp Zn and tetragonal In.", "Our list of phases has no other structure of this formula, so none was compared."], "values": {"formation_energy_eV_per_atom": -0.289, "energy_above_hull_meV_per_atom": 100, "cohesive_energy_eV_per_atom": 2.98, "band_gap_eV": 0.0, "states_at_fermi_level_per_eV_per_atom": 0.27, "unenhanced_sommerfeld_coefficient_mJ_per_K2_per_mol_of_atoms": 0.63, "density_g_per_cm3": 9.4, "volume_Å3_per_atom": 15.39, "magnetic_order": "none", "dimensions_of_bonding": 3, "is_polar": false, "nearest_neighbours_Å": {"Rh–In": 2.71, "Zn–Zn": 2.71}, "neighbours": {"Rh": "4 In at 2.71 Å and 8 Zn at 2.84 Å [cuboctahedron]", "Zn": "4 Zn at 2.71 Å, 4 Rh at 2.84 Å and 4 In at 2.84 Å [cuboctahedron]", "In": "4 Rh at 2.71 Å and 8 Zn at 2.84 Å [cuboctahedron]"}, "shortest_distances_of_other_pairs_Å": {"Rh–Rh": 3.83, "In–In": 3.83}, "lowest_mixture_of_other_formulas": [{"formula": "RhZn3", "space_group": "I4/mmm", "share_of_atoms": 0.6, "formation_energy_eV_per_atom": -0.386, "structure_is_from": "Alexandria"}, {"formula": "Rh2ZnIn5", "space_group": "P4_2/m", "share_of_atoms": 0.4, "formation_energy_eV_per_atom": -0.394, "structure_is_by_analogy": true}], "energy_above_that_mixture_meV_per_atom": 100}, "structure": {"cell": {"a": 3.829, "c": 8.397}, "sites": [["Rh", "2a", 0, 0, 0], ["Zn", "4d", 0, 0.5, 0.25], ["In", "2b", 0, 0, 0.5]], "relaxed_in": "r²SCAN", "before_relaxation": {"source": "a calculated one from the Alexandria database", "space_group": "I4/mmm", "cell": {"a": 3.875, "c": 8.504}, "sites": [["Rh", "2a", 0, 0, 0], ["Zn", "4d", 0, 0.5, 0.25], ["In", "2b", 0, 0, 0.5]]}}, "notes_on_the_results": {"notes": ["No lower state came from starting with parallel spins."]}, "run_times": {"relaxation_and_ground_state": ["The learned potential PET-MAD, first guess at the structure, which DFT may not use (4 atoms): 9 s on 4 vCPUs (AMD EPYC).", "r²SCAN single point, 4 runs (4 atoms): from 7 s (147 k-points, spin-polarised) to 11 s (600 k-points, spin-polarised, light settings) on 4 vCPUs (Intel Xeon), summing to 35 s.", "r²SCAN relaxation (4 atoms, 600 k-points, 4 steps): 10 s on 4 vCPUs (Intel Xeon).", "r²SCAN relaxation (4 atoms, 3,456 k-points, 4 steps): 13 s on 16 vCPUs (Intel Xeon).", "r²SCAN single point with band energies (4 atoms, 800 k-points, bands at 301 k-points): 13 s on 4 vCPUs (Intel Xeon).", "Together these used 7.9 vCPU-minutes."]}}